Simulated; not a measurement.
{"formula": "K2ScPuO4", "space_group": "P2/m", "property": "effective masses", "method": {"name": "r²SCAN without spin–orbit coupling or phonons, as the bare bands' conductivity masses, averaged over each edge's carriers at 300 K", "program": "The DFT code and BoltzTraP2 26.3.1"}, "notes": ["A carrier's mass is the harmonic mean over directions.", "The distance to the next band is the least at one k-point, among the states within 0.1 eV of the edge.", "The moments are held in their order, which a real crystal may have lost at 300 K. Another order, even of nearly the same energy, can halve or double a heavy mass.", "Values are capped at 50 mₑ. A heavier mass is only rough, and the interpolation's noise can make it far too light.", "The magnetic cell is 4 times as large as the crystal's primitive cell. That folds the bands, so the next band can be the same one, brought from another wavevector.", "In reality an actinide's 5f bands are much changed by spin–orbit coupling and by correlation, which are left out, so the figures for any edge that is made of them are only a rough guide.", "The remaining notes are on the crystal's structure and ground state.", "A partly filled 5f shell has several states in r²SCAN, and a calculation can end in one that is up to 0.1 eV per atom above the lowest, with another gap and another ranking of the magnetic orders.", "r²SCAN puts the filled 5f levels of plutonium too high and the empty ones too low, so the real gap may be much wider than r²SCAN's, as it was by 1.5 to 2 eV in our tests of three dioxides.", "With spin–orbit coupling a gap in r²SCAN is usually too narrow, so it needn't be nearer the real one than the gap without.", "r²SCAN can choose the wrong magnetic order, or give one to a crystal that really has none."], "caution": "Some of these results are doubtful; see the notes after them.", "structure": {"cell": {"a": 5.944, "b": 3.381, "c": 6.454, "beta": 107.37}, "sites": [["K", "1a", 0, 0, 0], ["K", "1e", 0.5, 0.5, 0], ["Sc", "1f", 0, 0.5, 0.5], ["Pu", "1g", 0.5, 0, 0.5], ["O", "2m", 0.2102, 0, 0.6803], ["O", "2n", 0.2453, 0.5, 0.3125]], "relaxed_in": "r²SCAN", "starting_structure": "a calculated one from the Alexandria database"}, "values": {"electron_mass_mₑ": 4.7, "electron_masses_by_direction_mₑ": {"along b": 3.3, "at 5° from the normal to the bc plane": 4.5, "at 5° from c": 9.1}, "electron_density_of_states_mass_mₑ": 2.9, "effective_density_of_conduction_states_at_300_K_per_cm3": 1.2e+20, "distance_to_the_next_conduction_band_of_its_spin_eV": 0.06, "hole_mass_mₑ": 19, "hole_masses_by_direction_mₑ": {"along b": 12, "along a": 15, "normal to the ab plane": "over 50"}, "hole_density_of_states_mass_mₑ": 12, "effective_density_of_valence_states_at_300_K_per_cm3": 1e+21, "distance_to_the_next_valence_band_of_its_spin_eV": 0.08}, "ground_state": {"method": "r²SCAN", "program": "dft", "energy_above_hull_meV_per_atom": 40, "magnetic_order": "antiferromagnetic"}, "notes_on_the_results": {"notes": ["Holes: 11.6 mₑ along b, 14.7 along a and 450 normal to the ab plane, with a harmonic mean of 19.2. Their density-of-states mass, with all bands and valleys, is 12.0 mₑ. At the edge's own wavevector, the next band of its spin lies 0.22 eV lower. Among the states within 0.1 eV of the edge, that vertical distance falls to about 0.08 eV.", "HSE06 puts a band edge in another valley, so the masses may differ from these.", "The gap of these bands, 0.76 eV, is well under HSE06's, 2.37, so their edges may be other states than the real ones, or have other shapes.", "The remaining notes are on the crystal's structure and ground state.", "The ground state's moments on plutonium are the spins alone, without the orbital moments that spin–orbit coupling brings. The real moments on plutonium, and their order, may be quite different, or they may vanish.", "The ground state's band edges weren't searched for again with spin–orbit coupling, so its gap with that may be too wide."], "on_the_method": {"known_error": "We have no test on magnets or on bands as narrow as its electrons' and holes', whose masses depend strongly on the functional, and whose real carriers often hop as small polarons."}}, "run_times": {"this_property": ["r²SCAN single point with band energies, 6 runs (32 atoms, 96 k-points, spin-polarised): from 55 s (bands at 28 k-points) to 7.8 min (bands at 320 k-points) on 16 vCPUs (Intel Xeon), summing to 21 min.", "BoltzTraP2, band interpolation and Boltzmann transport (32 atoms, 18 bands, 391 irreducible k-points): 18 s on 4 vCPUs (Intel Xeon).", "Together these used 5.7 vCPU-hours."]}}